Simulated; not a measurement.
{"formula": "SrCr2O4", "space_group": "Pmmn", "property": "lattice thermal conductivity", "of": {"temperature_K": 600}, "method": {"name": "the phonons' Boltzmann equation with three-phonon, four-phonon and isotope scattering but none by spins, and wave-like tunnelling between branches, on forces from r²SCAN+U", "program": "The DFT code, phono3py 4.13 and FourPhonon 1.3, with our own scripts for the force constants", "known_error": "In our test of r²SCAN near 300 K on 44 crystals that are bonded in three dimensions, it lay typically 13% above single crystals' measured values and 50% above polycrystals', and one in ten was off by a factor of 2. None of those was a metal or a magnet, or held hydrogen."}, "notes": ["The conductivity is a mean over directions, for the perfect lattice as it is at 0 K, whether or not that survives to this temperature.", "The force constants were fitted to the forces in 50 randomly displaced supercells, with Born charges found by perturbation theory with PBEsol+U, on the crystal as relaxed in that, with a U of 2.8 eV on Cr.", "The strongest bonds set the cubic forces' share, which says little of a loosely held atom.", "The carriers' medians are weighted by the heat that each mode carries, and that of the free path needn't be the product of the other two. These medians follow whichever modes still carry the heat, so more scattering can raise them.", "The carriers' speed along a direction is only its part that way, and the figures that name no direction are of the mean.", "Branches are counted from the lowest at each wavevector.", "The phonons' mesh has 189 wavevectors, and a listed mode's share of the heat is that of all its equivalent wavevectors together. The modes nearest Γ also stand for the longer waves that the mesh misses, so their shares, and those of the lowest frequencies, depend on the mesh.", "Tunnelling between branches is in the conductivity, and is left out of the shares of the heat and of the medians.", "The grains' walls are taken to scatter every phonon. The values by axis within one grain have the bulk crystal's tunnelling.", "An element's sites are numbered in the order in which the structure lists them.", "The heat capacity and the diffusivity too are the vibrations' alone.", "Wavevectors q are in the reciprocal axes of the conventional cell.", "The remaining notes are on the crystal's structure and ground state.", "In our tests on oxides, the gap in r²SCAN with a U missed measured ones by 0.5 eV on average, and was about as often too wide as too narrow.", "r²SCAN+U can choose the wrong magnetic order, or give one to a crystal that really has none."], "caution": "The crystal's structure or ground state is in some doubt; see the notes after the results.", "structure": {"origin_choice": 2, "cell": {"a": 5.88, "b": 11.648, "c": 5.133}, "sites": [["Sr", "2a", 0.25, 0.25, 0.1387], ["Sr", "2b", 0.25, 0.75, 0.4557], ["Cr", "4c", 0, 0, 0], ["Cr", "4e", 0.25, 0.0068, 0.5036], ["O", "4e", 0.25, 0.0915, 0.8346], ["O", "4e", 0.25, 0.5849, 0.1731], ["O", "8g", 0.003, 0.594, 0.6662]], "relaxed_in": "r²SCAN+U (U = 1 eV on Cr)", "starting_structure": "a measured one from the Crystallography Open Database"}, "values": {"conductivity_W_per_m_K": 7.3, "conductivity_by_axis_W_per_m_K": {"a": 8.4, "b": 4.0, "c": 9.4}, "isotopically_pure_conductivity_W_per_m_K": 7.4, "conductivity_in_100_nm_grains_W_per_m_K": 5.9, "conductivity_by_axis_within_one_100_nm_grain_W_per_m_K": {"a": 7.2, "b": 3.0, "c": 7.5}, "frequency_below_which_heat_is_carried_in_100_nm_grains_cm-1": {"50%": 152, "90%": 301}, "percent_of_heat_by_the_lowest_three_branches_in_100_nm_grains": 25, "lattice_thermal_diffusivity_mm2_per_s": 2.4, "isochoric_heat_capacity_MJ_per_m3_K": 3.05, "heat_carriers": {"median_free_path_nm": 11, "median_speed_km_per_s": 3.6, "median_lifetime_ps": 3.2, "percent_of_heat_capacity_that_carries_half_the_heat": 2.5}, "heat_carriers_along_the_best_direction": {"median_speed_km_per_s": 3.1, "median_lifetime_ps": 2.9, "percent_of_heat_capacity_that_carries_half_the_heat": 1.8}, "heat_carriers_along_the_worst_direction": {"median_speed_km_per_s": 2.7, "median_lifetime_ps": 6.0, "percent_of_heat_capacity_that_carries_half_the_heat": 0.29}, "frequency_below_which_heat_is_carried_cm-1": {"50%": 123, "90%": 298}, "percent_of_heat_by_frequency_cm-1": {"0 to 50": 9, "50 to 100": 34, "100 to 150": 13, "150 to 200": 14, "200 to 250": 9, "250 to 300": 11, "300 to 350": 5, "over 350": 4}, "percent_of_heat_by_branch": {"1": 9, "2": 16, "3": 9, "4": 4, "5": 9, "6": 3, "7 to 84": 51}, "modes_that_carry_the_most_heat": [{"branch": 3, "at": "q = (0, 0, 1/9)", "equivalent_wavevectors": 2, "frequency_cm-1": 52, "speed_km_per_s": 6.8, "lifetime_ps": 25, "percent_of_heat": 3.2}, {"branch": 2, "at": "q = (0, 1/3, 1/9)", "equivalent_wavevectors": 4, "frequency_cm-1": 51, "speed_km_per_s": 4.4, "lifetime_ps": 24, "percent_of_heat": 3.0}, {"branch": 5, "at": "q = (0, 1/3, 0)", "equivalent_wavevectors": 2, "frequency_cm-1": 70, "speed_km_per_s": 7.1, "lifetime_ps": 11, "percent_of_heat": 2.5}, {"branch": 2, "at": "q = (1/7, 1/3, 1/9)", "equivalent_wavevectors": 8, "frequency_cm-1": 62, "speed_km_per_s": 3.9, "lifetime_ps": 13, "percent_of_heat": 2.2}, {"branch": 2, "at": "q = (0, 0, 1/9)", "equivalent_wavevectors": 2, "frequency_cm-1": 30, "speed_km_per_s": 4.1, "lifetime_ps": 44, "percent_of_heat": 2.0}, {"branch": 3, "at": "q = (1/7, 0, 0)", "equivalent_wavevectors": 2, "frequency_cm-1": 54, "speed_km_per_s": 6.0, "lifetime_ps": 14, "percent_of_heat": 1.6}, {"branch": 2, "at": "q = (1/7, 1/3, 0)", "equivalent_wavevectors": 4, "frequency_cm-1": 52, "speed_km_per_s": 4.0, "lifetime_ps": 14, "percent_of_heat": 1.4}, {"branch": 5, "at": "q = (1/7, 1/3, 0)", "equivalent_wavevectors": 4, "frequency_cm-1": 77, "speed_km_per_s": 6.0, "lifetime_ps": 6.0, "percent_of_heat": 1.4}], "heat_capacity_weighted_anharmonic_linewidth_percent_of_frequency": 1.6, "cubic_forces_at_classical_thermal_displacements_percent_of_harmonic": 20, "four_phonon_percent_of_heat_carrying_phonons_scattering": 7, "tunnelling_percent_of_conductivity": 7}, "ground_state": {"method": "r²SCAN+U", "program": "dft", "energy_above_hull_meV_per_atom": 0, "magnetic_order": "antiferromagnetic"}, "notes_on_the_results": {"notes": ["The forces are those of the antiferromagnetic state that was calculated, at 0 K. Its spins then have less symmetry than the crystal, so the fit averages the force constants over their domains, and misses the harmonic forces by 1.8%. Heat that the spins carry is left out, and so is their scattering of phonons. That scattering would lower the lattice's part, above all where the spins are disordered. In our test at 300 K, MnF₂, MnO and MnTe, and NiO and Fe₂O₃ with a U, came out at 0.7 to 1.4 times their measured conductivities, but Cr₂O₃ at 3.4 times.", "The conductivity would be 8% higher without four-phonon scattering, and 1% higher in the relaxation-time approximation.", "Our own correction for the longest sound waves, which phono3py's mesh samples poorly, gives 10% of the conductivity.", "Tunnelling isn't calculated again for the mean values without four-phonon scattering, with one isotope of each element and in grains, but is held at 0.52 W/(m K).", "By the fitted force constants, the lowest optical mode at Γ is 52 cm⁻¹, moving the atoms mostly along a, with 64% of its kinetic energy on Cr (33% on Cr1 and 31% on Cr2) and 36% on O (15% on O3 and 11% on O2); and the lowest mode of the waves that double the cell, at q = (0, 1/2, 0), is 32 cm⁻¹, moving the atoms mostly along a, with 46% of its kinetic energy on Cr (23% on Cr1 and 22% on Cr2), 27% on Sr (14% on Sr2 and 13% on Sr1) and 27% on O (13% on O3). Under 40 cm⁻¹ the fit can be off by tens of cm⁻¹, and can hide a weak instability.", "A separate calculation of its harmonic spectrum, by frozen waves, found no imaginary mode at its own wavevectors.", "The remaining notes are on the crystal's structure and ground state.", "In its magnetic order, a distortion shifts atoms by up to 0.04 Å, which is averaged out in the structure that is given."]}, "run_times": {"this_property": ["Drawing of randomly displaced supercells: 2 s on 4 vCPUs (AMD EPYC).", "r²SCAN+U single point, 54 runs (spin-polarised): from 12 s (84 atoms, 2 k-points) to 2.7 min (140 atoms, 6 k-points) on 16 vCPUs (AMD EPYC), summing to 44 min.", "PBEsol+U single point (28 atoms, 24 k-points, spin-polarised): 41 s on 4 vCPUs (AMD EPYC).", "PBEsol+U single point (28 atoms, 120 k-points, spin-polarised): 39 s on 16 vCPUs (AMD EPYC).", "PBEsol+U relaxation (28 atoms, 24 k-points, spin-polarised, 5 steps): 24 s on 16 vCPUs (AMD EPYC).", "PBEsol+U single point with band energies, 3 runs (28 atoms, 120 k-points, spin-polarised): from 38 s (bands at 29 k-points) to 85 s (bands at 77 k-points) on 16 vCPUs (AMD EPYC), summing to 2.9 min.", "PBEsol+U DFPT permittivity and Born charges with their ground state (28 atoms, 48 k-points, spin-polarised): 9.7 min on 16 vCPUs (AMD EPYC).", "phono3py and FourPhonon, phonon Boltzmann transport with three-phonon scattering and randomly sampled four-phonon processes, after a fit of force constants to given forces (28 atoms, 189 three-phonon q-points): 5.4 min on 16 vCPUs (AMD EPYC).", "Together these used 17 vCPU-hours."]}}